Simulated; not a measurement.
{"formula": "Ca3Al3TaSi2O14", "space_group": "P321", "property": "band gap under pressure", "method": {"name": "r²SCAN, from cells of slightly less and more volume with the shape and atoms relaxed, at 0 K", "program": "dft", "known_error": "In our tests of r²SCAN on nine mostly stiff crystals without moments, the gap's dE/d ln V was on average 1.0 eV from the measured one and its dE/dP 7 meV per GPa, though a soft crystal's error per GPa can be many times that."}, "notes": ["The slopes leave out spin–orbit coupling, which can change them.", "The remaining notes are on the crystal's structure and ground state.", "In a wide-gap oxide of Ti, V, Nb, Ta, Mo or W, the gap in r²SCAN is typically 0 to 15% below the measured edge of absorption, by our tests."], "caution": "Some of these results are doubtful; see the notes after them.", "values": {"gap_slope_with_pressure_meV_per_GPa": 17.5, "gap_slope_with_log_volume_eV": -1.96, "least_direct_gap_slope_with_log_volume_eV": null, "hydrostatic_bulk_modulus_GPa": 112}, "structure": {"cell": {"a": 8.02, "c": 4.909}, "sites": [["Ca", "3e", 0.4231, 0, 0], ["Al", "3f", 0.7428, 0, 0.5], ["Ta", "1a", 0, 0, 0], ["Si", "2d", "1/3", "2/3", 0.456], ["O", "2d", "1/3", "2/3", 0.7816], ["O", "6g", 0.0918, 0.227, 0.7586], ["O", "6g", 0.1551, 0.6833, 0.3199]], "relaxed_in": "r²SCAN", "starting_structure": "a calculated one from the Materials Cloud three-dimensional crystals database, as copied in the data set Massive Atomic Diversity"}, "ground_state": {"method": "r²SCAN", "program": "dft", "energy_above_hull_meV_per_atom": 13, "band_gap_eV": 5.28, "band_gap_with_spin_orbit_eV": 5.23, "magnetic_order": "none"}, "notes_on_the_results": {"notes": ["With 2% less and more volume (steps of 0.02 in ln V), and the shape and atoms relaxed, the pressure changes by +2.34 and −2.15 GPa, which is a bulk modulus of 112 GPa. Each 1% of volume changes a by 0.40% and c by 0.19%.", "The r²SCAN gap changes by +37 meV when squeezed and by −41 meV when stretched, so dE/d ln V is −1.96 eV and dE/dP is 17.5 meV per GPa.", "The least direct gap changes by +25 meV when squeezed and by −34 meV when stretched. Those make no single slope. The squeezed side alone gives a dE/d ln V of −1.27 eV and the stretched side −1.71, and neither counts as a result."]}, "run_times": {"this_property": ["r²SCAN relaxation in a fixed cell, 5 runs (23 atoms, 180 k-points): from 18 s (3 steps) to 59 s (6 steps) on 16 vCPUs, summing to 2.8 min.", "r²SCAN single point with band energies, 3 runs (23 atoms, 36 k-points, bands at 16 k-points): 15 to 22 s each on 4 vCPUs, summing to 52 s.", "Together these used 48 vCPU-minutes."]}}